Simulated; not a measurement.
{"formula": "Co2TiSi", "space_group": "Fm-3m", "property": "surface energy and work function", "of": {"face": "(1 1 0)", "termination": "Co2TiSi, with Co2TiSi at 2.02 Å beneath it as cut"}, "method": {"name": "r²SCAN on a slab", "program": "dft", "known_error": "In our r²SCAN tests on four faces of Fe and Ni, work functions were 0.25 to 1.0 eV too low, and Fe's mean surface energy matched measurement; other magnets' are untested."}, "notes": ["The slab was started in the crystal's magnetic order, and no other was tried at the face.", "The surface stress is rough: in our test on one face of a metal, it went from 0.8 to 1.9 N/m with the mesh and the thickness.", "The moments are sizes, for each element's outermost atoms, however deep those lie. Each is within a sphere whose radius is about 0.4 of its atom's shortest bond, so a change in that bond at the face changes the value by that alone.", "The cut breaks 17.3 Co–Co (2.86 Å), 17.3 Co–Si (2.47 Å), 17.3 Co–Ti (2.47 Å) and 17.3 Ti–Si (2.86 Å) bonds per nm², for the two new faces together.", "The slab is bare and stoichiometric. A learned potential (PET-OMat) chose its cut and starting positions, from which r²SCAN relaxed it. A reconstruction may have been missed, and no other thickness was tried.", "The remaining notes are on the crystal's structure and ground state.", "r²SCAN can give a metal moments that are too large, or that the real one lacks, and can choose the wrong order."], "structure": {"cell": {"a": 5.714}, "sites": [["Co", "8c", 0.25, 0.25, 0.25], ["Ti", "4a", 0, 0, 0], ["Si", "4b", 0.5, 0.5, 0.5]], "relaxed_in": "r²SCAN", "starting_structure": "a calculated one from the Materials Project", "slab": {"atoms": 24, "thickness_A": 12.1, "surface_cell": {"a": 4.04, "b": 5.71, "gamma": 90.0}}}, "values": {"surface_energy_J_per_m2": 2.42, "work_function_eV": 4.37, "tensile_surface_stress_averaged_over_directions_N_per_m": 4.2, "outer_atoms_move_out_from_slab_middle_A": {"Co": -0.13, "Ti": 0.08, "Si": -0.03}, "moment_within_spheres_of_topmost_atoms_μB": {"Co": 0.79}, "their_moment_within_spheres_in_the_crystal_μB": {"Co": 1.17}}, "ground_state": {"method": "r²SCAN", "program": "dft", "energy_above_hull_meV_per_atom": 0, "magnetic_order": "ferromagnetic"}, "run_times": {"this_property": ["The learned potential PET-OMat, first guess at the structure, which DFT may not use (4 atoms): 7 s on 4 vCPUs (Intel Xeon).", "The learned potential PET-OMat, screening and relaxations of candidate slabs, 3 runs (at most 96 atoms): from 22 s (1 face) to 53 s (7 faces) on 16 vCPUs, summing to 1.7 min.", "r²SCAN relaxation in a fixed cell (24 atoms, 63 k-points, spin-polarised, cell with vacuum, 5 steps): 85 s on 4 vCPUs (AMD EPYC 9R45).", "r²SCAN relaxation in a fixed cell, 4 runs (spin-polarised, cell with vacuum): from 18 s (16 atoms, 81 k-points, 4 steps) to 2.0 min (32 atoms, 54 k-points, 6 steps) on 16 vCPUs (AMD EPYC), summing to 3.9 min.", "r²SCAN single point, 4 runs (spin-polarised): from 58 s (4 atoms, 4,508 k-points) to 3.4 min (4 atoms, 4,620 k-points) on 4 vCPUs, summing to 8.7 min.", "r²SCAN single point, 6 runs (spin-polarised): from 28 s (8 atoms, 2,300 k-points) to 99 s (32 atoms, 112 k-points, cell with vacuum) on 16 vCPUs (AMD EPYC), summing to 5.7 min.", "Together these used 3.7 vCPU-hours.", "These runs were for 5 cuts of its faces together."]}}